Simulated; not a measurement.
{"series": "recombinative desorption, as the cover of the other sites changes (reaction: H* + H* → H₂(g); crystal: Si; face: (001)-2×1; a guest atom: with one Sn atom just under the site; at neighbouring atoms of two dimers in one row (Si–H and Si–H))", "what_changes": "the cover of the other sites", "about": "These values are gathered from the members' own records, and the series may have further members that aren't given here. A pair of members is compared in the methods that have both. The methods disagree on it if two put it in opposite orders, each by more than any stated margin, and it's otherwise too close to tell if one is within that margin. Signs are counted likewise. A percentage is null where the mean size is within the margin. Agreement between methods doesn't show that they're right.", "quantities": [{"quantity": "the barrier from the lowest earlier minimum on the surface to the saddle, in eV", "methods_and_checks": ["Plane-wave PAW DFT on slabs in the DFT code, with no zero-point terms. A learned potential proposed the structures, r²SCAN+rVV10 converged them, and any other method is a single point on those. This sort of step missed our check against measurements. Against 6 measured barriers to the desorption of H₂ from Si, Ge and diamond, and of HCl and HBr from Ge, with zero-point terms added and the lowest of our mechanisms for each, r²SCAN+rVV10 was off by 0.33 eV on average (15% of their mean size), and too high in 4. On the same structures the error was 0.34 eV (15%) in HSE06-D3(BJ), 0.43 eV (19%) in rev-vdW-DF2, 0.49 eV (21%) in RPBE. Of 8 differences over 0.3 eV between those cases, r²SCAN+rVV10 had the right sign in 8, and was off by 0.63 eV (39%) on average. Most of the references rest on desorption peaks with an assumed prefactor, and are uncertain by about 15%. The largest misses, on diamond, are each for one mechanism. RPBE has no dispersion term, so can put a state that dispersion binds, as it does a large adsorbed molecule, far too high. The methods' agreement is therefore also counted without it."], "members": [{"member": "H", "r²SCAN+rVV10": 2.31, "HSE06-D3(BJ)": 2.28, "rev-vdW-DF2": 2.1, "RPBE": 2.13, "ωB97M-V": 2.74}, {"member": "none", "r²SCAN+rVV10": 2.03, "HSE06-D3(BJ)": 1.94, "rev-vdW-DF2": 1.6, "RPBE": 1.62}], "agreement": {"margin": 0.03, "all methods but RPBE": {"on_each_member's_sign": {"agree": 2, "disagree": 0}, "on_each_pair's_order": {"agree": 1, "disagree": 0}}, "all methods": {"on_each_member's_sign": {"agree": 2, "disagree": 0}, "on_each_pair's_order": {"agree": 1, "disagree": 0}}, "HSE06-D3(BJ) against r²SCAN+rVV10": {"on_each_member's_sign": {"agree": 2, "disagree": 0}, "on_each_pair's_order": {"agree": 1, "disagree": 0}, "mean_difference": -0.06, "mean_absolute_difference_as_percent_of_the_mean_size": 2.8, "mean_absolute_difference_in_changes_between_members_as_percent_of_their_mean_size": 21.4}, "rev-vdW-DF2 against r²SCAN+rVV10": {"on_each_member's_sign": {"agree": 2, "disagree": 0}, "on_each_pair's_order": {"agree": 1, "disagree": 0}, "mean_difference": -0.32, "mean_absolute_difference_as_percent_of_the_mean_size": 14.7, "mean_absolute_difference_in_changes_between_members_as_percent_of_their_mean_size": 78.6}, "RPBE against r²SCAN+rVV10": {"on_each_member's_sign": {"agree": 2, "disagree": 0}, "on_each_pair's_order": {"agree": 1, "disagree": 0}, "mean_difference": -0.295, "mean_absolute_difference_as_percent_of_the_mean_size": 13.6, "mean_absolute_difference_in_changes_between_members_as_percent_of_their_mean_size": 82.1}}}, {"quantity": "the largest rise on the whole way from the reactants to the products, any desorption included, in eV", "methods_and_checks": ["Plane-wave PAW DFT on slabs in the DFT code, with no zero-point terms. A learned potential proposed the structures, r²SCAN+rVV10 converged them, and any other method is a single point on those. This sort of step missed our check against measurements. Against 6 measured barriers to the desorption of H₂ from Si, Ge and diamond, and of HCl and HBr from Ge, with zero-point terms added and the lowest of our mechanisms for each, r²SCAN+rVV10 was off by 0.33 eV on average (15% of their mean size), and too high in 4. On the same structures the error was 0.34 eV (15%) in HSE06-D3(BJ), 0.43 eV (19%) in rev-vdW-DF2, 0.49 eV (21%) in RPBE. Of 8 differences over 0.3 eV between those cases, r²SCAN+rVV10 had the right sign in 8, and was off by 0.63 eV (39%) on average. Most of the references rest on desorption peaks with an assumed prefactor, and are uncertain by about 15%. The largest misses, on diamond, are each for one mechanism. RPBE has no dispersion term, so can put a state that dispersion binds, as it does a large adsorbed molecule, far too high. The methods' agreement is therefore also counted without it."], "members": [{"member": "H", "r²SCAN+rVV10": 2.32, "HSE06-D3(BJ)": 2.34, "rev-vdW-DF2": 2.25, "RPBE": 2.13, "ωB97M-V": 2.74}, {"member": "none", "r²SCAN+rVV10": 2.03, "HSE06-D3(BJ)": 1.94, "rev-vdW-DF2": 1.6, "RPBE": 1.62}], "agreement": {"margin": 0.03, "all methods but RPBE": {"on_each_member's_sign": {"agree": 2, "disagree": 0}, "on_each_pair's_order": {"agree": 1, "disagree": 0}}, "all methods": {"on_each_member's_sign": {"agree": 2, "disagree": 0}, "on_each_pair's_order": {"agree": 1, "disagree": 0}}, "HSE06-D3(BJ) against r²SCAN+rVV10": {"on_each_member's_sign": {"agree": 2, "disagree": 0}, "on_each_pair's_order": {"agree": 1, "disagree": 0}, "mean_difference": -0.035, "mean_absolute_difference_as_percent_of_the_mean_size": 2.5, "mean_absolute_difference_in_changes_between_members_as_percent_of_their_mean_size": 37.9}, "rev-vdW-DF2 against r²SCAN+rVV10": {"on_each_member's_sign": {"agree": 2, "disagree": 0}, "on_each_pair's_order": {"agree": 1, "disagree": 0}, "mean_difference": -0.25, "mean_absolute_difference_as_percent_of_the_mean_size": 11.5, "mean_absolute_difference_in_changes_between_members_as_percent_of_their_mean_size": 124.1}, "RPBE against r²SCAN+rVV10": {"on_each_member's_sign": {"agree": 2, "disagree": 0}, "on_each_pair's_order": {"agree": 1, "disagree": 0}, "mean_difference": -0.3, "mean_absolute_difference_as_percent_of_the_mean_size": 13.8, "mean_absolute_difference_in_changes_between_members_as_percent_of_their_mean_size": 75.9}}}, {"quantity": "the reaction energy, in eV", "methods_and_checks": ["Plane-wave PAW DFT on slabs in the DFT code, with no zero-point terms. A learned potential proposed the structures, r²SCAN+rVV10 converged them, and any other method is a single point on those. This sort of step missed our check against measurements. Against 6 measured barriers to the desorption of H₂ from Si, Ge and diamond, and of HCl and HBr from Ge, with zero-point terms added and the lowest of our mechanisms for each, r²SCAN+rVV10 was off by 0.33 eV on average (15% of their mean size), and too high in 4. On the same structures the error was 0.34 eV (15%) in HSE06-D3(BJ), 0.43 eV (19%) in rev-vdW-DF2, 0.49 eV (21%) in RPBE. Of 8 differences over 0.3 eV between those cases, r²SCAN+rVV10 had the right sign in 8, and was off by 0.63 eV (39%) on average. Most of the references rest on desorption peaks with an assumed prefactor, and are uncertain by about 15%. The largest misses, on diamond, are each for one mechanism. RPBE has no dispersion term, so can put a state that dispersion binds, as it does a large adsorbed molecule, far too high. The methods' agreement is therefore also counted without it."], "members": [{"member": "H", "r²SCAN+rVV10": 2.32, "HSE06-D3(BJ)": 2.34, "rev-vdW-DF2": 2.25, "RPBE": 2.1, "ωB97M-V": 2.73}, {"member": "none", "r²SCAN+rVV10": 1.84, "HSE06-D3(BJ)": 1.75, "rev-vdW-DF2": 1.38, "RPBE": 1.23}], "agreement": {"margin": 0.03, "all methods but RPBE": {"on_each_member's_sign": {"agree": 2, "disagree": 0}, "on_each_pair's_order": {"agree": 1, "disagree": 0}}, "all methods": {"on_each_member's_sign": {"agree": 2, "disagree": 0}, "on_each_pair's_order": {"agree": 1, "disagree": 0}}, "HSE06-D3(BJ) against r²SCAN+rVV10": {"on_each_member's_sign": {"agree": 2, "disagree": 0}, "on_each_pair's_order": {"agree": 1, "disagree": 0}, "mean_difference": -0.035, "mean_absolute_difference_as_percent_of_the_mean_size": 2.6, "mean_absolute_difference_in_changes_between_members_as_percent_of_their_mean_size": 22.9}, "rev-vdW-DF2 against r²SCAN+rVV10": {"on_each_member's_sign": {"agree": 2, "disagree": 0}, "on_each_pair's_order": {"agree": 1, "disagree": 0}, "mean_difference": -0.265, "mean_absolute_difference_as_percent_of_the_mean_size": 12.7, "mean_absolute_difference_in_changes_between_members_as_percent_of_their_mean_size": 81.3}, "RPBE against r²SCAN+rVV10": {"on_each_member's_sign": {"agree": 2, "disagree": 0}, "on_each_pair's_order": {"agree": 1, "disagree": 0}, "mean_difference": -0.415, "mean_absolute_difference_as_percent_of_the_mean_size": 20.0, "mean_absolute_difference_in_changes_between_members_as_percent_of_their_mean_size": 81.3}}}]}